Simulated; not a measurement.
{"formula": "Sr6CdHf(BO3)6", "space_group": "R-3", "property": "orbital make-up of the electronic states", "method": {"name": "r²SCAN, with Löwdin's projections of the states", "program": "our DFT code", "known_error": "In our tests on 61 crystals, our DFT code and VASP agreed within 0.05 eV on a centre and 1 point on a share nine times in ten, but another choice of orbitals often changes a share by 10 to 60% of itself, and typically moves a centre by 0.1 eV, or by 0.3 for an early metal's d and 0.7 for a metal's p."}, "notes": ["Our DFT code projects the states on free atoms' orbitals, made orthogonal by Löwdin's method, and our own script averages over energy, so counts and shares are approximate.", "A shell's centre is the mean energy of the middle 80% of its filled states, over all its element's atoms, and its marks are the means around their 10% and 90% points. Its count includes its share of the bonds, so a formally empty shell has one too.", "What a shell has below the lowest energy that is counted, as in the 2s bands of N, O and F, is left out, so its count can be short.", "In our tests against measurement (in arXiv:1505.05245 and arXiv:2007.11150), r²SCAN put the d states of Zn and Cd 1.6 to 3.2 eV too high.", "Energies are from the valence-band top, and states are counted down to −12 eV, or −17 for Cd 4d. A shell may have gaps between its marks, so its centre is a mean and needn't be a level. Weight in a distant band can pull a mark far out, and the centre too.", "The shares of the highest filled and the lowest empty state are means over any states that are degenerate with them. Those within 0.3 eV can differ, since a flatter band nearby can outweigh that state.", "The empty d shell of Sr is projected on for the shares, and not for the counts.", "The d shell of Sr is wide enough to take in part of the neighbours' states, so its weight in the filled states can be too high.", "These states are calculated without spin–orbit coupling, which would split Hf 5d.", "The remaining notes are on the crystal's structure and ground state.", "The gap in r²SCAN is typically 20 to 30% too narrow, by our tests."], "caution": "Some of these results are doubtful; see the notes after them.", "values": {"filled_shells": {"Cd 4d": {"electrons_per_atom": 9.9, "centre_eV": -5.99, "lower_mark_eV": -6.5, "upper_mark_eV": -4.0}, "Hf 5d": {"electrons_per_atom": 1.8, "centre_eV": -4.07, "lower_mark_eV": -6.3, "upper_mark_eV": -1.6}, "B 2p": {"electrons_per_atom": 1.0, "centre_eV": -4.06, "lower_mark_eV": -5.4, "upper_mark_eV": -2.6}, "O 2p": {"electrons_per_atom": 5.1, "centre_eV": -2.38, "lower_mark_eV": -5.3, "upper_mark_eV": -0.4}}, "shares_within_0.3_eV_of_the_valence_band_top_percent": {"O 2p": 94, "Sr 4d": 3, "Cd 4d": 1, "the rest": 2}, "shares_within_0.3_eV_of_the_conduction_band_bottom_percent": {"Hf 5d": 12, "O 2p": 7, "Sr 4d": 4, "B 2p": 3, "the rest": 74}, "shares_of_the_highest_filled_state_percent": {"O 2p": 96, "Sr 4d": 2, "Cd 4d": 1, "the rest": 2}, "shares_of_the_lowest_empty_state_percent": {"Hf 5d": 9, "O 2p": 6, "Sr 4d": 3, "B 2p": 2, "the rest": 80}}, "structure": {"cell": {"a": 12.229, "c": 9.318}, "sites": [["Sr", "18f", 0.0343, 0.467, 0.3125], ["Cd", "3a", 0, 0, 0], ["Hf", "3b", 0, 0, 0.5], ["B", "18f", 0.0599, 0.1947, 0.2364], ["O", "18f", 0.0092, 0.265, 0.1883], ["O", "18f", 0.031, 0.8666, 0.1533], ["O", "18f", 0.0443, 0.1591, 0.3817]], "relaxed_in": "r²SCAN", "starting_structure": "a calculated one from the Materials Cloud three-dimensional crystals database, as copied in the data set Massive Atomic Diversity"}, "ground_state": {"method": "r²SCAN", "program": "our DFT code", "energy_above_hull_meV_per_atom": 0, "magnetic_order": "none"}, "notes_on_the_results": {"notes": ["The rest of the states lies in shells that aren't named, such as most elements' outer s, or in no orbital, as between the atoms. At the conduction-band bottom it is so large that the named shells are a poor description. Most metals' empty p shells aren't projected on, so their neighbours' counts and shares take in part of that weight."]}, "run_times": {"this_property": ["Our DFT code, r²SCAN single point with density of states, 2 runs (32 atoms, 4×4×4 k-mesh, 8×8×8 k-mesh for the density of states): 48 to 49 s each on 16 vCPUs (AMD EPYC).", "Of these, the runs added for the analysis of the shells (methods run: r²SCAN) used 13 vCPU-minutes.", "Of these, the runs added for the analysis of the band edges (methods run: r²SCAN) used 13 vCPU-minutes.", "A calculation may also rest on runs that weren't added for it."]}}